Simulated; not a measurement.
{"conductor": "HfN (rock salt)", "boundary": "Σ7 (321)[-111] symmetric tilt boundary", "disorientation_deg": 38.2, "series": ["The resistance of grain boundaries in HfN (rock salt): symmetric tilt about [-111]", "The resistance of grain boundaries in HfN (rock salt): symmetric tilt about [11-2]", "The resistance of the Σ7 (321)[-111] symmetric tilt boundary in cubic conductors"], "method": "Landauer transmission at zero bias between two semi-infinite perfect crystals, from plane-wave PAW DFT in our DFT code, in r²SCAN, PBEsol, LAK (the meta-GGA of Lebeda, Aschebrock and Kümmel) and PBEsol+SOC (with spin–orbit coupling), all on one structure. The junction's potential comes from a slab of 160 atoms, with about 15 Å or more of each crystal, k-points that span 57 Å or more, Fermi–Dirac occupations at 300 K and no search for lower electronic states. Each crystal's potential comes from a bulk run of its own. The plane waves fade out smoothly around 510 eV in r²SCAN, 480 eV in PBEsol, 570 eV in LAK and 480 eV in PBEsol+SOC. The conductance per area, G, is averaged over the electrons' energies at 300 K, with the atoms at rest, and is summed over 396 inequivalent k-points in r²SCAN, which the program refined. With G₁ and G₂ the perfect crystals' ballistic conductances, the specific resistance is 1/G − (1/G₁ + 1/G₂)/2, a formula that takes the arriving electrons' directions to be randomised. 1 fΩ m² is 10⁻¹⁵ Ω m². In r²SCAN, PBEsol, LAK and PBEsol+SOC we left out the program's second self-consistent run, at 300 K and on refined k-points.", "structure_found_by": "The clean boundary is flat, ordered and at 0 K. 1,501 trials on interatomic potentials, ranked by the learned potential PET-MAD, proposed its forms, at the crystal's own composition. r²SCAN relaxed the best in a periodic bicrystal, whose boundaries are about 13 Å apart, and this is the lowest that ended soundly, or the simplest that ties with it. It was then set between two perfect crystals at r²SCAN's lattice, which were held at the offset of that bicrystal's grains, and r²SCAN relaxed the 19 Å between them again, in a slab with about 7 Å or more of each.", "tests": "On 15 ordered grain boundaries in 11 conductors, 25 Å of each crystal in the slab changed the resistance by at most 0.5%. Relaxing a region about 10 Å thicker around each of those boundaries changed its resistance by at most 2%. As a second code, SIESTA with TBtrans repeated 200 of our smaller ordered boundaries in PBEsol, on the same structures and by the same formula. Of those, 95 had a guest, and 183 were drawn at random. It gave no result on 2 more. Our DFT code's whole resistance differed from SIESTA's by a median 1.3%, and by at most 20%.", "lab_check": "We found no usable measurement of the resistance of a boundary or fault in such a compound. On elemental metals' clean boundaries this method missed its lab check, as in earlier studies, since real polycrystals resisted up to several times as much.", "doubts": ["Some of these results are doubtful; see the notes after them."], "results": {"r²SCAN": {"specific_resistance_fOhm_m2": 1.61, "conductance_per_fOhm_m2": 0.4035, "perfect_crystal's_ballistic_conductance_per_fOhm_m2": 1.15, "percent_of_channels_reflected": 65.0, "program's_estimate_of_the_k_sum's_error_in_the_conductance_percent": 0.5}, "PBEsol": {"specific_resistance_fOhm_m2": 1.51, "conductance_per_fOhm_m2": 0.4221, "perfect_crystal's_ballistic_conductance_per_fOhm_m2": 1.16, "percent_of_channels_reflected": 63.7, "program's_estimate_of_the_k_sum's_error_in_the_conductance_percent": 0.6}, "LAK": {"specific_resistance_fOhm_m2": 1.66, "conductance_per_fOhm_m2": 0.3946, "perfect_crystal's_ballistic_conductance_per_fOhm_m2": 1.15, "percent_of_channels_reflected": 65.6, "program's_estimate_of_the_k_sum's_error_in_the_conductance_percent": 0.5}, "PBEsol+SOC": {"specific_resistance_fOhm_m2": 1.51, "conductance_per_fOhm_m2": 0.4175, "perfect_crystal's_ballistic_conductance_per_fOhm_m2": 1.14, "percent_of_channels_reflected": 63.2, "program's_estimate_of_the_k_sum's_error_in_the_conductance_percent": 0.6}}, "range_across_methods_as_percent_of_their_mean": 9.7, "resistivity_that_one_such_boundary_across_a_line_every_10_nm_would_add_uOhm_cm": {"r²SCAN": 16.1, "PBEsol": 15.1, "LAK": 16.6, "PBEsol+SOC": 15.1}, "copper_calculated_likewise": {"boundary": "Σ5 (210)[001] symmetric tilt boundary", "specific_resistance_fOhm_m2": {"r²SCAN": 0.142, "PBEsol": 0.14, "LAK": 0.146}, "this_boundary's_over_that": {"r²SCAN": 11, "PBEsol": 11, "LAK": 11}}, "the_boundary": {"about": "In r²SCAN, for the clean boundary in the periodic bicrystal. A bond joins unlike atoms within 2.83 Å. An atom is disturbed if its neighbours lie, as a root mean square, over a tenth of the shortest bond from their places in either grain.", "lattice_constants_A": [4.525, 4.525, 4.525], "energy_J_m2": 2.024, "excess_volume_A3_per_A2": 0.66, "repeat's_area_A2": 38.3, "the_boundary's_plane_is": "no mirror or glide plane", "disturbed_atoms_per_nm2": 52.2, "net_bonds_missing_per_nm2": 15.7, "shortest_distances_A": {"bicrystal": {"Hf–Hf": 2.85, "Hf–N": 2.09, "N–N": 2.89}, "bulk": {"Hf–Hf": 3.2, "Hf–N": 2.26, "N–N": 3.2}}}, "its_electrons": {"method": "r²SCAN", "percent_reflected_at_0.15_eV_below_the_Fermi_level_at_it_and_0.15_eV_above": [65, 65, 65], "least_and_most_Bader_charge_e": {"between_the_crystals": {"N": [-2.03, -1.8], "Hf": [1.48, 2.14]}, "in_the_lower_crystal": {"N": -2.02, "Hf": 2.03}}}, "structure": {"repeat_in_the_plane_A": [[5.2254, 4.8879, 0.0], [-2.6127, 4.8879, 0.0]], "lower_crystal": {"fills_the_heights_below_A": 3.566, "vectors_A": [[-2.6127, 4.8879, 0.0], [-5.2254, -4.8879, 0.0], [0.0, -3.1422, 0.6047]], "atoms_A": [["Hf", 1.349, 1.921, 6.287], ["N", 2.655, 2.619, 9.915]]}, "atoms_between_A": [["N", 2.659, 4.717, 3.86], ["Hf", -1.268, 4.721, 3.863], ["N", 0.047, 6.466, 4.461], ["Hf", 3.965, 6.466, 4.475], ["N", 0.04, 3.322, 5.078], ["Hf", 1.35, 8.211, 5.069], ["N", 0.031, 0.181, 5.693], ["Hf", 1.341, 5.065, 5.673], ["N", 2.652, 6.813, 6.278], ["Hf", 1.363, 1.914, 6.267], ["N", 2.653, 3.668, 6.896], ["Hf", -1.265, 3.671, 6.889], ["N", 0.054, 5.414, 7.502], ["Hf", 3.951, 5.424, 7.51], ["Hf", 1.361, 7.154, 8.085], ["N", 0.038, 2.272, 8.097], ["N", 2.654, 8.903, 8.689], ["Hf", 1.333, 3.993, 8.763], ["Hf", -1.255, 5.789, 9.281], ["N", 2.599, 5.77, 9.332], ["N", 2.647, 2.606, 9.893], ["Hf", -1.271, 2.601, 9.97], ["Hf", 3.907, 4.377, 10.502], ["N", 0.069, 4.341, 10.525], ["N", 0.032, 1.254, 10.989], ["Hf", 1.397, 6.146, 11.161], ["N", 2.529, 7.872, 11.925], ["Hf", -1.4, 4.714, 12.09], ["N", 2.534, 4.635, 12.093], ["Hf", 1.206, 2.94, 12.122], ["Hf", 3.772, 3.946, 13.636], ["N", -0.1, 3.92, 13.642], ["Hf", 3.79, 7.13, 14.195], ["N", 2.51, 2.363, 14.254], ["Hf", -1.351, 5.463, 14.849], ["N", 2.603, 5.375, 14.895], ["Hf", 1.208, 3.729, 15.341], ["N", 2.561, 8.515, 15.438], ["Hf", 1.247, 6.772, 15.933], ["N", -0.091, 1.937, 15.982], ["N", -0.049, 5.059, 16.646], ["Hf", 3.893, 5.024, 16.656], ["Hf", -1.361, 3.301, 17.202], ["N", 2.562, 3.313, 17.224], ["Hf", 1.261, 1.577, 17.819], ["N", 2.564, 6.453, 17.823], ["Hf", 1.258, 4.725, 18.446], ["N", 2.581, 9.598, 18.453], ["N", -0.048, 2.969, 19.04], ["Hf", 1.268, 7.852, 19.057], ["N", -0.051, 6.112, 19.644], ["Hf", 3.881, 6.1, 19.671], ["N", 2.561, 4.364, 20.243], ["Hf", -1.359, 4.362, 20.251], ["N", 2.57, 7.506, 20.865], ["Hf", 1.267, 2.619, 20.86], ["N", -0.037, 0.874, 21.474], ["Hf", 1.265, 5.762, 21.463], ["N", -0.042, 4.015, 22.07], ["Hf", 3.87, 4.018, 22.061]], "upper_crystal": {"fills_the_heights_above_A": 22.371, "vectors_A": [[2.6127, -4.8879, 0.0], [5.2254, 4.8879, 0.0], [0.0, 3.1422, 0.6047]], "atoms_A": [["Hf", 1.264, 7.855, 19.045], ["N", -0.043, 7.157, 22.673]]}}, "notes_on_the_results": {"doubts": ["In the transmission's longer slab r²SCAN leaves a force of 0.10 eV/Å on a relaxed atom."]}, "run_times": ["r²SCAN relaxation between two leads, in our DFT code (108 atoms): 368 s on 32 vCPUs (Intel Xeon).", "r²SCAN transmission in our DFT code (160 atoms): 146 s on one H100.", "PBEsol transmission in our DFT code (160 atoms): 121 s on one H100.", "LAK transmission in our DFT code (160 atoms): 163 s on one H100.", "transmission in our DFT code, with no result as it ran out of memory: 205 s on one H100.", "PBEsol+SOC transmission in our DFT code, in which at least one calculation stopped for want of memory: 3 s on 32 vCPUs (AMD EPYC).", "PBEsol+SOC transmission in our DFT code (160 atoms): 909 s on one H100."]}